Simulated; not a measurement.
{"formula": "AlTa4Se8", "space_group": "F-43m", "property": "orbital make-up of the electronic states", "method": {"name": "r²SCAN, with Löwdin's projections of the states", "program": "our DFT code", "known_error": "In our tests on 61 crystals, our DFT code and VASP agreed within 0.05 eV on a centre and 1 point on a share nine times in ten, but another choice of orbitals often changes a share by 10 to 60% of itself, and typically moves a centre by 0.1 eV, or by 0.3 for an early metal's d and 0.7 for a metal's p."}, "notes": ["Our DFT code projects the states on free atoms' orbitals, made orthogonal by Löwdin's method, and our own script averages over energy, so counts and shares are approximate.", "A shell's centre is the mean energy of the middle 80% of its filled states, over all its element's atoms, and its marks are the means around their 10% and 90% points. Its count includes its share of the bonds, so a formally empty shell has one too.", "Energies are from the Fermi level, and states are counted down to −17 eV. A shell may have gaps between its marks, so its centre is a mean and needn't be a level. Weight in a distant band can pull a mark far out, and the centre too.", "Densities of states are of both spins, and are converged to about 5%, except beside narrow peaks and in dips. Those at the Fermi level are averaged over about 0.1 eV, so beside a steep edge they take in its tail.", "The rest of the states lies in shells that aren't named, such as most elements' outer s, or in no orbital, as between the atoms. Most metals' empty p shells aren't projected on, so their neighbours' counts and shares take in part of that weight.", "These states are calculated without spin–orbit coupling, which would split Se 4p and Ta 5d."], "values": {"filled_shells": {"Al 3p": {"electrons_per_atom": 1.6, "centre_eV": null, "lower_mark_eV": null, "upper_mark_eV": -2.8}, "Ta 5d": {"electrons_per_atom": 3.9, "centre_eV": -3.26, "lower_mark_eV": null, "upper_mark_eV": -0.7}, "Se 4p": {"electrons_per_atom": 4.5, "centre_eV": -4.09, "lower_mark_eV": -6.3, "upper_mark_eV": -2.3}}, "states_at_the_fermi_level_per_eV_per_atom": 0.55, "mean_states_per_eV_per_atom_in_ranges_from_the_fermi_level": {"−1.5 to 0 eV": 0.26, "−0.3 to 0 eV": 0.26, "0 to 0.3 eV": 1.03, "0 to 1.5 eV": 0.26}, "shares_at_the_fermi_level_percent": {"Ta 5d": 81, "Se 4p": 13, "Al 3p": 1, "the rest": 5}, "states_at_the_fermi_level_per_eV_per_atom_of_its_element": {"Al 3p": 0.099, "Ta 5d": 1.45, "Se 4p": 0.11}}, "structure": {"cell": {"a": 10.437}, "sites": [["Al", "4a", 0, 0, 0], ["Ta", "16e", 0.3979, 0.3979, 0.3979], ["Se", "16e", 0.1338, 0.1338, 0.1338], ["Se", "16e", 0.6352, 0.6352, 0.6352]], "relaxed_in": "r²SCAN", "starting_structure": "a calculated one, made by putting other elements into a structure from the Materials Project or the Crystallography Open Database and relaxing it with the learned potential PET-OMat"}, "ground_state": {"method": "r²SCAN", "program": "our DFT code", "energy_above_hull_meV_per_atom": 0, "magnetic_order": "none"}, "notes_on_the_results": {"notes": ["Part of Al 3p lies far down, among the s bands, which pull its lower mark down to −14.4 eV, and can pull its centre too, which comes out at −7.56 eV, so neither is given as a value.", "Part of Ta 5d lies far down, among the s bands, which pull its lower mark down to −8.6 eV, so that isn't given as a value.", "Within 1.5 eV of the Fermi level the density of states, per eV and atom and averaged over about 0.1 eV, is highest (1.31) at +0.25 eV. It stays above half of that from +0.08 to +0.38 eV. Unaveraged, it is under 0.002, as in a gap or a very light band, from about +0.42 to +1.37 eV.", "The remaining notes are on the crystal's structure and ground state.", "The ground state's Fermi level lies about 0.3 eV above a gap of about 0.4 eV, with 1 electron between them for every 13 atoms."]}, "run_times": {"this_property": ["Our DFT code, r²SCAN single point with density of states (13 atoms, 6×6×6 k-mesh, 11×11×11 k-mesh for the density of states): 29 s on 16 vCPUs (AMD EPYC)."]}}